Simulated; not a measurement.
{"formula": "KNbO3", "space_group": "Pm-3m", "property": "relaxed structure and ground state", "method": {"name": "HSEsol", "program": "dft", "in_general": "The crystal is relaxed with density functional theory in a plane-wave PAW code, using HSEsol, a hybrid of PBEsol with a quarter of exact exchange at short range, with spin. DFT starts from a learned potential's guess (PET-MAD or PET-OMat) where that lies near the starting structure, and from the starting structure too where the guess goes far. A few collinear magnetic orders are tried wherever a moment survives, and the relaxation keeps the starting symmetry unless such an order lowers it. All this is at 0 K, for perfectly ordered crystals, without zero-point energy, spin–orbit coupling, a Hubbard U or long-range dispersion forces. Here r²SCAN relaxes each crystal first and searches its magnetic orders. HSEsol then relaxes it again on a coarser k-mesh, and its energy is corrected to the usual mesh by the change that r²SCAN shows between the two. In HSE06, where we tested it, that leaves an error of about 2 meV per atom in an insulator, and up to 20 in a metal. Where both functionals give a crystal no moments and a gap of over 0.15 eV, and r²SCAN shows that the coarser mesh displaces its structure, that is corrected in the same way.", "caveats": ["HSEsol keeps HSE06's screening length, which HSE06's authors chose partly by its agreement with 13 solids' measured band gaps, and this crystal may have been among them."]}, "structure": {"cell": {"a": 3.956}, "sites": [["K", "1a", 0, 0, 0], ["Nb", "1b", 0.5, 0.5, 0.5], ["O", "3c", 0, 0.5, 0.5]], "relaxed_in": "HSEsol", "starting_structure": "a calculated one from the Materials Project", "before_relaxation": {"space_group": "Pm-3m", "cell": {"a": 4.09}, "sites": [["K", "1a", 0, 0, 0], ["Nb", "1b", 0.5, 0.5, 0.5], ["O", "3c", 0, 0.5, 0.5]]}}, "values": {"volume_Å3_per_atom": 12.38, "density_g_per_cm3": 4.83, "formation_energy_eV_per_atom": -2.668, "band_gap_eV": 2.85, "least_direct_gap_eV": 3.56, "magnetic_order": "none"}, "measured": ["Measured at an unlisted temperature, in space group Amm2: a = 3.971 Å, b = 5.697 Å and c = 5.720 Å (Katz and Megaw, Acta Crystallographica, 1967; COD 2310011). The relaxed volume is 4.3% smaller. The relaxed crystal is more symmetric than the measured one: its cell's shape differs by strains of up to 1.1%, and its atoms are displaced by up to 0.12 Å."], "notes_on_the_results": {"notes": ["Relaxed KNbO₃: space group Pm-3m, 5 atoms in the primitive cell, 12.38 Å³ per atom, 4.83 g/cm³", "Neighbours: K has 12 O at 2.80 Å [KO₁₂ cuboctahedron]. Nb has 6 O at 1.98 Å [NbO₆ octahedron]. O has 2 Nb at 1.98 Å (180° apart) and 4 K at 2.80 Å. The shortest K–Nb distance is 3.43 Å, K–K 3.96 Å and Nb–Nb 3.96 Å.", "Formation energy: −2.668 eV per atom, from bcc K (space group Im-3m), bcc Nb (space group Im-3m) and O₂ molecules.", "Magnetism: no moments.", "r²SCAN had relaxed the crystal to 12.76 Å³ per atom.", "Band gap (HSEsol): 2.85 eV, indirect, from R to Γ. The least direct gap is 3.56 eV, at Γ. On this structure r²SCAN's gap is 2.02 eV, and its least direct gap is 2.69 eV."]}, "run_times": {"this_calculation": ["The learned potential PET-MAD, first guess at the structure, which DFT may not use (5 atoms): 11 s on 4 vCPUs (AMD EPYC).", "r²SCAN single point, 4 runs (5 atoms): from 2 s to 3 s (both of those: 686 k-points) on 4 vCPUs, summing to 10 s.", "r²SCAN relaxation (5 atoms, 128 k-points, 4 steps): 3 s on 4 vCPUs (AMD EPYC).", "HSEsol relaxation (5 atoms, 5×5×5 k-mesh, 4 steps): 20 s on 16 vCPUs (Intel Xeon).", "r²SCAN single point with band energies, 2 runs (5 atoms, 128 k-points): 2 s (bands at 44 k-points) and 2 s (bands at 4 k-points) on 4 vCPUs (Intel Xeon).", "HSEsol single point (5 atoms, 128 k-points): 3 s on 16 vCPUs (AMD EPYC).", "Together these used 8.0 vCPU-minutes."]}}